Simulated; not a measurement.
{"formula": "K3PtH5", "space_group": "P4/mbm", "property": "vacancy", "of": {"defect": "K vacancy", "site": ["K", "4h", 0.1833, 0.6833, 0.5], "charge": 0}, "method": {"name": "r²SCAN supercell, relaxed in a fixed cell", "program": "dft", "known_error": "In 25 pure metals the vacancy's energy was 0.3 eV from the measured one on average and up to 1.1 eV off, and five vacancies other than O's in compounds with a gap were 0.2 to 1.1 eV too low; no alloy or metallic compound was checked, and of magnetic compounds only two oxides, whose O vacancies were 0.3 and 0.9 eV too high."}, "notes": ["It is in a supercell of 72 atoms that repeats every 11.4 Å.", "In the compound the chemical potential of K is at most its element's, and wherever it is lower, the vacancy costs less by as much.", "This functional tends to spread holes that may really be localised, with a distortion and a deep level, and no starting structure was made to localise a single one.", "Only the neutral defect was calculated, though in a crystal with a gap a charged one may cost less.", "An element's sites are numbered in the order in which the structure lists them.", "The values leave out spin–orbit coupling.", "The remaining notes are on the crystal's structure and ground state.", "The gap in r²SCAN is typically 20 to 30% too narrow, by our tests."], "caution": "Some of these results are doubtful; see the notes after them.", "structure": {"cell": {"a": 7.356, "c": 5.719}, "sites": [["K", "2a", 0, 0, 0], ["K", "4h", 0.1833, 0.6833, 0.5], ["Pt", "2d", 0, 0.5, 0], ["H", "2b", 0, 0, 0.5], ["H", "8k", 0.3869, 0.8869, 0.2011]], "relaxed_in": "r²SCAN", "starting_structure": "a calculated one from the Materials Project"}, "values": {"formation_energy_with_its_atom_put_in_its_element_eV": 3.34, "the_same_with_no_atom_moved_eV": 3.73, "element_as": "bcc K (space group Im-3m)", "change_of_net_moment_muB": null}, "ground_state": {"method": "r²SCAN", "program": "dft", "energy_above_hull_meV_per_atom": 4, "magnetic_order": "none"}, "notes_on_the_results": {"notes": ["Of the sites that DFT relaxed, the cheapest is K2.", "Relaxing moves the nearest atoms: 8 H by 0.04 to 0.15 Å outwards.", "It has no moment in this cell, where both spins share an odd number of electrons equally, though a lone vacancy would have at least one unpaired. A state with 1.0 μB lies 0.06 eV lower in this cell. It was set aside, since it lies higher once each has its estimated correction for band filling. That estimate is rough for such a vacancy, so its moment is unsure. The crystal's gap in r²SCAN is 3.47 eV, and the vacancy leaves 1.0 holes in the valence band or near it. Electrons or holes crowd the band of so small a cell, and an estimate of that, 0.35 eV, has been taken off the energy. Even so, the vacancy's energy can lie 0.5 eV from a lone one's.", "A learned potential (PET-OMat) gave DFT its first guesses, and found no other low minimum by pushing the atoms around this vacancy. Also relaxed: K1, 0.10 eV higher (its largest move is H's 0.28 Å)."]}, "run_times": {"this_property": ["The learned potential PET-OMat, relaxations of a supercell with a vacancy (71 atoms, 2 defect positions): 2.3 min on 16 vCPUs (AMD EPYC).", "r²SCAN relaxation in a fixed cell, 5 runs (4 k-points): from 17 s (71 atoms, 4 steps) to 29 s (71 atoms, spin-polarised, 3 steps) on 16 vCPUs, summing to 2.1 min.", "r²SCAN single point, 7 runs (71 atoms): from 17 s (4 k-points, spin-polarised) to 34 s (3×3×3 k-mesh) on 16 vCPUs (Intel Xeon), summing to 3.1 min.", "r²SCAN single point, 3 runs: from 6 s (18 atoms, 16 k-points) to 20 s (71 atoms, 4 k-points) on 4 vCPUs, summing to 36 s.", "Together these used 2.0 vCPU-hours.", "Its runs, timed or not, include those on the perfect crystal, but not any shared ones behind its element's energy."]}}